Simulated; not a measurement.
{"formula": "CuBr", "space_group": "F-43m", "property": "the electronic and static permittivities, Born charges and optical vibrations at Γ", "method": {"name": "the dielectric response, starting from the crystal as relaxed in BLYP", "program": "our DFT code", "run_in": "BLYP", "as_run": ["Our DFT code calculated the response to a field and the vibrations at Γ by perturbation theory in BLYP, for the relaxed crystal. The k-mesh may be coarse for the vibrations. It wasn't refined further, since a small error in their forces would change the static permittivity by under 4%."], "by_quantity": ["birefringence: BLYP, of the electrons alone, at long wavelengths; in size", "refractive index: BLYP, of the electrons alone, at long wavelengths"], "in_general": "Perturbation theory gives the electronic permittivity and, except in most magnets, the Born charges. Where it can't take the ground state's functional, another stands in. Harmonic vibrations give the ions' part. Against measurements, r²SCAN's electronic permittivity was typically 5% off (HSE06's 2%), at worst 31% high or 66% low, and the top frequency 3%. Across 120 crystals, r²SCAN's static permittivity was typically 4% off below 20, and 21% above. Our DFT code gives the electrons' response and force constants. A repeat uses VASP. Our own scripts take slopes where runs give only forces or Berry phases, impose symmetry and sum rules, find the modes, and apply Gonze and Lee's formulas.", "caveats": ["In our tests r²SCAN's ε∞ was 7% above measurement in GaAs, but 29% in Cu₂O, whose band edge has d states."]}, "notes": ["Our DFT code calculated the response to a field and the vibrations at Γ by perturbation theory in BLYP, for the relaxed crystal. The k-mesh may be coarse for the vibrations. It wasn't refined further, since a small error in their forces would change the static permittivity by under 4%."], "caution": "Some of these results are doubtful; see the notes after them.", "structure": {"cell": {"a": 5.872}, "sites": [["Cu", "4a", 0, 0, 0], ["Br", "4c", 0.25, 0.25, 0.25]], "relaxed_in": "BLYP", "starting_structure": "a measured one from the Crystallography Open Database"}, "values": {"electronic_permittivity": 6.2, "static_permittivity": 11.8, "refractive_index": 2.489, "birefringence": 0, "lowest_optical_vibration_at_Γ_in_cm⁻¹": 94, "highest_vibration_at_Γ_without_the_longitudinal_shift_in_cm⁻¹": 94, "highest_vibration_at_Γ_with_the_longitudinal_shift_in_cm⁻¹": 129}, "notes_on_the_results": {"notes": ["Electronic permittivity ε∞, with the ions held: 6.20. Well below the gap and above the vibrations, the mean gives a refractive index of 2.489. In BLYP, whose gaps are usually too narrow, the least direct gap is only 0.38 eV, so the index and the figures that follow from it may be too large. In our tests r²SCAN's ε∞ was 7% above measurement in GaAs, but 29% in Cu₂O, whose band edge has d states.", "Born charges in e, as means over directions: Cu +1.34, Br −1.34.", "Static permittivity, with the ions free and the cell held: 11.8. The ions' part comes from the vibration at 94 cm⁻¹, whose kinetic energy is 56% Cu and 44% Br.", "Optical vibrations at Γ, without the longitudinal shift, in cm⁻¹: 94* (×3). Those marked * are infrared-active. With the field that a long polar wave brings, the highest frequency in any direction is 129 cm⁻¹."], "on_the_method": {"caveats": ["In BLYP, whose gaps are usually too narrow, the least direct gap is only 0.38 eV, so the index and the figures that follow from it may be too large."]}}, "run_times": {"this_calculation": ["Our DFT code, BLYP DFPT Γ-point phonons, permittivity and Born charges with their ground state (2 atoms, 9×9×9 k-mesh, 12×12×12 non-uniform k-mesh for the field's response in a reduced basis): 79 s on 4 vCPUs (Intel Xeon)."]}}